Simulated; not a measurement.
{"material": "amorphous SiO₂/largely crystalline HfO₂ with an oxide layer of 75% Ba and 25% Tb", "family": "dipole layers between amorphous silica and largely crystalline hafnia", "design": {"dopant": "Tb", "codopant": "Ba", "share": 75}, "added_cations_1e14_per_cm2": {"Ba": 5.44, "Tb": 1.81}, "method": "Learned potentials made this structure. NEP89 quenched the two films, and PET-MAD relaxed them, and then, with every mass set to 25 u, melted the middle of the stack at 5000 K, held it at 3200 K for 4.5 ps, cooled it to 1400 K in 9 ps and then to 100 K, and relaxed it. r²SCAN in our DFT code at 500 eV (PAW, Γ point, dipole correction) then relaxed it for up to 12 steps, towards 0.12 eV/Å. Atoms tagged 0 stayed where the potentials put them, and those tagged 2 moved as one body. The undoped stacks' and crystalline oxides' values were calculated beforehand in our DFT code, with the same PAW files. A threshold shift is the vacuum step of a blank, which is the same stack with a layer of HfO₂, less this stack's. The learned potential is poor for open 4f shells, so it melted Y in place of Tb, and only the DFT relaxation tells the two apart. There Tb is trivalent, with its 4f electrons held in the core, so their levels are left out of the gap.", "check_against_measurements": "This method missed its check: for six elements, differences between mean shifts were 0.32 V off, where 0.25 was allowed and predicting no change gives 0.44. That supports a large change's direction, and not its size. The other quantities are unchecked. No measured shift was compared for Ba. No measured shift was compared for Tb.", "limits": "There is no silicon channel, gate metal or fixed charge, and the layer was put at the interface by hand. The potentials have no explicit long-range electrostatics. PET-MAD's energies favour large dipoles more than r²SCAN's do, so it probably exaggerates differences between layers. The slab's free faces can set its gap. The melt's height is fixed by an assumed volume for each oxide, which the added thickness mostly repeats.", "note": "This is one small glass. Its step scatters from glass to glass by 0.6 to 1.2 V, depending on the layer, so only the mean of many is a prediction. A state's shares are as our DFT code divides it among the atoms, and another division would give other shares.", "caution": "Some of these results are doubtful; see the notes after them.", "zero_of_the_shifts": "The blank only adds HfO₂ to HfO₂, which should shift nothing, yet its vacuum step lies 0.26 ± 0.05 V from that of the stack with no layer, for an unknown cause. So the zero of these shifts is unsure by about that much, and those from the blank were mostly more negative than the measured ones.", "threshold_shift_of_all_cells_V": {"mean": -1.059, "standard_error": 0.084, "cells": 127, "mean_from_the_stack_with_no_layer": -0.798}, "r2SCAN": {"vacuum_step_hafnia_less_silica_eV": -2.019, "slab_gap_eV": 2.789, "highest_filled_state_shares": {"O": 0.94, "Si": 0.05, "Hf": 0.0, "Tb": 0.0, "Ba": 0.02}, "lowest_empty_state_shares": {"O": 0.47, "Si": 0.0, "Hf": 0.53, "Tb": 0.0, "Ba": 0.0}, "threshold_shift_V": 1.05, "largest_force_left_eV_per_angstrom": 0.129, "dopants": {"Ba": {"effective_coordination_number": 5.92, "oxygen_bond_angstrom": 2.71, "share_of_its_oxygens_on_Si": 0.54, "share_of_its_oxygens_on_Hf": 0.58}, "Tb": {"effective_coordination_number": 5.53, "oxygen_bond_angstrom": 2.3, "share_of_its_oxygens_on_Si": 0.2, "share_of_its_oxygens_on_Hf": 1.0}}, "Si_O_Si_bridges": 42, "oxygens_on_one_Si": 12, "O_O_bonds": 0}, "structure_from_the_learned_potentials": {"cell_angstrom": [10.5, 10.5, 30.0], "elements": "O O O Si O O Si O O Si Si Si O O Si Si O Si O Si O Si Si Si O O Si O Si O O O Si Si O O Si O O Si O O Si O O O O O O O O O O Si O Si Si O O Si O O O O O O O O Si O O O O Hf Hf O O O O O O O O Hf Hf O O Hf O O O Hf O O O O Hf Hf O O O O Hf O Hf O O O Hf O Hf Hf O O O O O Hf Hf Hf O O O Hf Hf O O Hf O Hf O O O Hf O Hf O O O O Hf O Hf O Tb O O Tb Ba O O O Ba O Ba O O Ba O Ba Ba", "tags": "01101111001111000100001000001101110101111011110100001100111001111000101021211221222121121211111111222211122221221211122112212211122222112112221111111111111111111", "positions_angstrom": [[9.99, 1.163, 5.549], [10.191, 3.448, 10.539], [5.997, 5.092, 12.015], [6.334, 0.602, 7.339], [10.052, 8.301, 9.558], [9.066, 8.099, 14.45], [2.079, 6.704, 17.436], [1.677, 0.868, 12.823], [8.33, 4.993, 8.042], [7.31, 4.896, 9.306], [10.358, 2.144, 9.541], [4.404, 8.429, 10.097], [8.43, 9.965, 10.943], [1.102, 1.335, 10.211], [10.016, 8.405, 7.93], [2.273, 7.023, 7.159], [2.165, 5.665, 6.261], [7.883, 8.186, 13.401], [5.89, 4.426, 8.625], [10.462, 2.546, 6.338], [2.137, 4.033, 8.331], [7.879, 7.685, 6.116], [4.545, 5.585, 11.484], [8.198, 4.75, 6.425], [9.816, 9.944, 7.429], [5.176, 10.099, 6.787], [4.969, 8.501, 7.009], [7.59, 0.715, 6.321], [8.847, 3.66, 11.472], [1.123, 4.302, 13.459], [8.616, 7.689, 7.554], [6.125, 5.537, 17.262], [2.055, 4.481, 12.193], [9.493, 8.733, 11.005], [2.608, 6.528, 8.684], [7.69, 3.724, 10.33], [9.007, 10.452, 6.104], [3.464, 6.327, 18.166], [3.97, 4.83, 10.171], [7.649, 0.581, 10.068], [2.565, 3.066, 11.65], [3.49, 7.952, 6.565], [7.362, 6.139, 11.841], [8.387, 7.713, 11.824], [8.888, 1.494, 9.657], [2.884, 8.815, 10.231], [8.546, 9.016, 5.352], [8.643, 2.636, 12.665], [6.987, 0.029, 8.704], [0.841, 7.789, 7.208], [8.214, 6.169, 5.582], [1.482, 3.083, 5.978], [4.68, 7.148, 11.12], [5.119, 0.513, 11.488], [6.249, 7.796, 6.271], [5.566, 3.624, 7.227], [2.522, 5.138, 9.499], [8.66, 5.159, 12.215], [0.096, 8.958, 12.111], [2.477, 4.132, 6.746], [10.492, 2.224, 7.921], [6.459, 1.27, 10.941], [5.338, 9.498, 10.943], [5.002, 0.626, 13.097], [7.272, 6.262, 10.177], [5.664, 2.043, 7.539], [4.088, 3.887, 6.598], [4.992, 8.235, 8.598], [2.201, 1.516, 11.439], [6.736, 4.058, 6.178], [1.559, 5.296, 10.82], [9.41, 3.754, 5.995], [3.535, 0.394, 22.634], [9.389, 0.325, 20.627], [2.122, 5.651, 23.119], [1.966, 10.441, 17.463], [8.888, 7.815, 18.469], [8.743, 2.153, 24.598], [8.745, 9.148, 24.6], [6.516, 10.429, 17.324], [1.007, 0.402, 22.833], [6.258, 3.903, 22.834], [0.685, 9.152, 24.645], [5.273, 5.98, 18.829], [10.039, 0.401, 24.226], [6.974, 2.386, 21.042], [5.094, 8.84, 15.505], [2.123, 9.151, 23.119], [2.583, 2.335, 20.876], [8.744, 5.653, 24.601], [0.507, 0.243, 19.581], [8.33, 3.758, 20.295], [2.304, 7.839, 16.266], [8.236, 3.227, 18.36], [6.269, 7.78, 19.252], [4.925, 1.067, 19.909], [1.139, 7.497, 20.57], [8.225, 1.355, 17.09], [8.786, 7.396, 22.641], [3.493, 9.149, 24.592], [8.787, 0.397, 22.643], [0.684, 2.152, 24.646], [9.926, 4.259, 17.465], [7.164, 9.589, 13.671], [1.04, 3.678, 20.234], [6.259, 0.404, 22.833], [3.533, 3.898, 22.636], [1.005, 3.901, 22.831], [4.786, 7.401, 24.22], [1.755, 5.573, 20.956], [7.375, 9.152, 23.126], [2.121, 2.152, 23.118], [9.781, 2.599, 16.332], [5.932, 2.152, 24.647], [1.207, 3.282, 18.381], [3.403, 5.371, 12.652], [9.012, 5.336, 16.111], [4.786, 0.4, 24.219], [10.039, 3.901, 24.225], [5.759, 0.146, 14.876], [9.366, 10.407, 16.434], [1.008, 7.401, 22.832], [6.26, 7.403, 22.835], [4.839, 2.762, 20.972], [4.786, 3.901, 24.22], [5.933, 5.651, 24.648], [7.523, 5.63, 20.819], [3.587, 9.446, 16.728], [7.459, 9.372, 20.924], [7.373, 2.152, 23.125], [3.491, 2.15, 24.589], [3.493, 5.653, 24.59], [0.686, 5.65, 24.645], [10.038, 7.4, 24.225], [8.243, 0.46, 19.047], [8.148, 7.557, 20.237], [3.535, 7.397, 22.634], [2.251, 9.021, 20.98], [9.978, 8.609, 20.657], [8.784, 3.9, 22.643], [7.374, 5.652, 23.127], [5.933, 9.154, 24.647], [6.139, 10.014, 19.198], [9.935, 4.891, 19.587], [2.704, 0.284, 19.678], [9.899, 2.42, 20.719], [4.242, 9.438, 18.597], [0.001, 9.401, 17.91], [2.574, 8.89, 12.564], [1.164, 5.502, 16.886], [7.097, 1.621, 15.415], [3.972, 0.678, 15.741], [7.319, 4.086, 14.58], [1.242, 7.556, 18.588], [9.571, 0.527, 13.625], [3.654, 0.946, 10.931], [5.012, 4.227, 19.818], [0.3, 6.356, 14.535], [6.942, 6.837, 13.371], [1.907, 2.238, 15.644], [7.36, 7.627, 16.466]]}, "structure_after_r2SCAN": {"cell_angstrom": [10.5, 10.5, 30.0], "elements": "O O O Si O O Si O O Si Si Si O O Si Si O Si O Si O Si Si Si O O Si O Si O O O Si Si O O Si O O Si O O Si O O O O O O O O O O Si O Si Si O O Si O O O O O O O O Si O O O O Hf Hf O O O O O O O O Hf Hf O O Hf O O O Hf O O O O Hf Hf O O O O Hf O Hf O O O Hf O Hf Hf O O O O O Hf Hf Hf O O O Hf Hf O O Hf O Hf O O O Hf O Hf O O O O Hf O Hf O Tb O O Tb Ba O O O Ba O Ba O O Ba O Ba Ba", "tags": "01101111001111000100001000001101110101111011110100001100111001111000101021211221222121121211111111222211122221221211122112212211122222112112221111111111111111111", "positions_angstrom": [[9.99, 1.163, 5.549], [10.221, 3.43, 10.505], [6.032, 5.065, 11.954], [6.334, 0.602, 7.339], [10.063, 8.278, 9.556], [8.988, 8.121, 14.542], [1.657, 6.442, 16.874], [1.749, 0.786, 12.686], [8.33, 4.993, 8.042], [7.31, 4.896, 9.306], [10.368, 2.115, 9.519], [4.409, 8.406, 10.096], [8.456, 9.941, 10.945], [1.098, 1.27, 10.136], [10.016, 8.405, 7.93], [2.273, 7.023, 7.159], [2.165, 5.665, 6.261], [7.876, 8.189, 13.398], [5.89, 4.426, 8.625], [10.462, 2.546, 6.338], [2.137, 4.033, 8.331], [7.879, 7.685, 6.116], [4.573, 5.557, 11.44], [8.198, 4.75, 6.425], [9.816, 9.944, 7.429], [5.176, 10.099, 6.787], [4.969, 8.501, 7.009], [7.59, 0.715, 6.321], [8.86, 3.629, 11.401], [1.242, 4.092, 13.409], [8.616, 7.689, 7.554], [5.706, 5.108, 16.875], [2.151, 4.351, 12.141], [9.52, 8.709, 11.002], [2.608, 6.528, 8.684], [7.691, 3.699, 10.288], [9.007, 10.452, 6.104], [3.123, 6.149, 17.456], [3.987, 4.833, 10.124], [7.664, 0.557, 10.063], [2.636, 2.982, 11.493], [3.49, 7.952, 6.565], [7.379, 6.134, 11.803], [8.424, 7.685, 11.84], [8.899, 1.478, 9.673], [2.893, 8.772, 10.271], [8.546, 9.016, 5.352], [8.626, 2.624, 12.595], [6.987, 0.029, 8.704], [0.841, 7.789, 7.208], [8.214, 6.169, 5.582], [1.482, 3.083, 5.978], [4.708, 7.124, 11.122], [5.099, 0.498, 11.36], [6.249, 7.796, 6.271], [5.566, 3.624, 7.227], [2.526, 5.135, 9.486], [8.685, 5.139, 12.126], [0.099, 8.868, 12.142], [2.477, 4.132, 6.746], [10.492, 2.224, 7.921], [6.479, 1.258, 10.924], [5.377, 9.47, 10.901], [4.874, 0.654, 12.946], [7.287, 6.275, 10.155], [5.664, 2.043, 7.539], [4.088, 3.887, 6.598], [4.992, 8.235, 8.598], [2.256, 1.427, 11.3], [6.736, 4.058, 6.178], [1.597, 5.261, 10.845], [9.41, 3.754, 5.995], [2.993, 0.056, 22.085], [8.851, -0.076, 20.022], [1.581, 5.312, 22.57], [1.509, 10.223, 16.886], [8.434, 7.616, 17.968], [8.202, 1.814, 24.049], [8.203, 8.81, 24.05], [6.095, 9.934, 16.803], [0.466, 0.063, 22.284], [5.717, 3.564, 22.285], [0.144, 8.814, 24.096], [4.789, 5.637, 18.369], [9.497, 0.062, 23.676], [6.42, 2.132, 20.502], [4.501, 8.632, 14.884], [1.582, 8.812, 22.57], [2.001, 1.968, 20.374], [8.202, 5.314, 24.052], [-0.142, -0.275, 18.842], [7.852, 3.445, 19.816], [1.687, 7.675, 15.768], [7.812, 3.098, 17.874], [5.784, 7.44, 18.72], [4.382, 0.782, 19.34], [0.568, 7.167, 20.036], [7.863, 1.272, 16.748], [8.245, 7.057, 22.092], [2.952, 8.81, 24.043], [8.245, 0.058, 22.093], [0.143, 1.814, 24.097], [9.524, 4.153, 17.012], [7.036, 9.516, 13.608], [0.548, 3.393, 19.784], [5.718, 0.065, 22.284], [2.992, 3.56, 22.086], [0.464, 3.562, 22.282], [4.245, 7.062, 23.671], [1.292, 5.268, 20.448], [6.833, 8.814, 22.577], [1.58, 1.814, 22.569], [9.339, 2.547, 15.872], [5.391, 1.813, 24.098], [0.776, 3.076, 17.932], [3.485, 5.239, 12.629], [8.62, 5.296, 15.742], [4.244, 0.062, 23.67], [9.497, 3.562, 23.676], [5.476, -0.031, 14.703], [9.007, 10.429, 16.0], [0.467, 7.062, 22.283], [5.718, 7.064, 22.286], [4.303, 2.431, 20.43], [4.245, 3.562, 23.67], [5.392, 5.312, 24.098], [6.939, 5.293, 20.273], [3.139, 9.237, 16.26], [6.938, 9.041, 20.365], [6.832, 1.814, 22.576], [2.95, 1.811, 24.04], [2.952, 5.314, 24.041], [0.145, 5.312, 24.096], [9.497, 7.062, 23.675], [7.534, 0.376, 18.65], [7.656, 7.224, 19.694], [2.994, 7.058, 22.085], [1.681, 8.692, 20.44], [9.42, 8.254, 20.26], [8.242, 3.561, 22.093], [6.832, 5.313, 22.578], [5.392, 8.815, 24.097], [5.635, 9.717, 18.689], [9.459, 4.688, 19.203], [2.095, -0.048, 19.13], [9.418, 2.071, 20.161], [3.719, 9.13, 18.133], [-0.381, 8.941, 16.955], [2.619, 8.798, 12.636], [0.835, 5.186, 16.308], [6.587, 1.586, 15.291], [3.701, 0.535, 15.557], [6.96, 3.882, 14.327], [0.791, 7.15, 18.079], [9.623, 0.553, 13.473], [3.688, 0.915, 10.686], [4.322, 3.89, 19.272], [-0.065, 6.137, 13.956], [6.968, 6.8, 13.333], [1.812, 2.344, 15.461], [6.747, 7.288, 16.061]]}, "notes_on_the_results": {"known_limit": "Where our DFT code holds a lanthanide's 4f shell in the core, it uses pslibrary's PAW files with an added f projector. That projector was set by agreement with VASP, so a repeat in VASP isn't wholly independent. "}, "run_times": ["melt and quench of 2 cells with the learned potential PET-MAD, 64 runs (161 atoms): 2,252 to 5,806 s each on 4 vCPUs (AMD EPYC, Intel Xeon).", "r²SCAN relaxation in our DFT code, 127 runs (161 atoms): 147 to 1,047 s each on 16 vCPUs (AMD EPYC, Intel Xeon).", "HSE06 single point in our DFT code, 4 runs (161 atoms): 501 to 868 s each on 16 vCPUs (AMD EPYC, Intel Xeon)."]}